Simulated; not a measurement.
{"formula": "Ca2IrPt3Sn4", "space_group": "P-4m2", "property": "optical response and colour of a metal", "method": {"name": "r²SCAN", "program": "dft", "known_error": "In our tests on 21 metals, its reflectance near 633 nm missed the measured one by 4 percentage points in the median, but by 19 to 28 in copper, TiN and AuAl₂, and in an earlier test by 38 in VN."}, "notes": ["The spectrum is that of independent particles, without local fields or spin–orbit coupling. The free electrons' damping isn't calculated, but taken as 0.1 eV. The transitions between bands are smeared by 0.1 eV, and their lifetimes, which would smooth peaks and dips, are left out.", "A reflectance is a flat surface's at normal incidence, and the colour is that of its mirror reflection in daylight. They and ε are means over polarisations. The film is free-standing and has that mean ε, and the sunlight is AM1.5G. The sphere is far smaller than the wavelength, and a value for a range is a mean over photon energy.", "The lowest plasmon is taken as the first energy at which ε₁ rises through zero with an ε₂ under 2, or under 5 if that zero is sharp. The strongest peak of energy loss can lie far higher. Over 8 eV ε₁ often grazes zero, so the plasmon can be many eV wide, and another zero could have counted. Its energy hasn't been tested against measurement."], "structure": {"cell": {"a": 4.378, "c": 11.346}, "sites": [["Ca", "2g", 0, 0.5, 0.2462], ["Ir", "1a", 0, 0, 0], ["Pt", "1b", 0.5, 0.5, 0], ["Pt", "2g", 0, 0.5, 0.6381], ["Sn", "1c", 0.5, 0.5, 0.5], ["Sn", "1d", 0, 0, 0.5], ["Sn", "2g", 0, 0.5, 0.8677]], "relaxed_in": "r²SCAN", "starting_structure": "a calculated one from the Alexandria database"}, "values": {"unscreened_plasma_energy_of_free_electrons_eV": 4.31, "least_unscreened_plasma_energy_over_polarisations_eV": 3.09, "polarisation_of_plasmon_and_onset": "across c", "lowest_plasmon_eV": 13.28, "interband_onset_eV": null, "reflectance_percent": {"450 nm": 40, "550 nm": 61, "633 nm": 63, "650 nm": 63}, "permittivity_at_633_nm": {"ε1": -8.4, "ε2": 17}, "interband_ε2": {"0.5 eV": 48, "0.75 eV": 39, "1 eV": 37, "1.25 eV": 32, "1.5 eV": 25, "2 eV": 16, "3 eV": 7.5, "5 eV": 7.0}, "plasmonic_quality_−ε1/ε2_at_633_nm": 0.49, "colour_CIELAB": {"L*": 82, "a*": -3, "b*": 19, "C*": 19}, "sunlight_absorbed_by_an_opaque_piece_percent": 40, "daylight_through_a_10_nm_film_percent": 34, "width_of_hyperbolic_range_eV": 0.0, "absorption_of_a_small_sphere_in_water_um2_per_um3": {"400 to 700 nm": 26, "700 to 1350 nm": 5.1}, "mean_interband_ε2_from_800_to_2500_nm": 36}, "ground_state": {"method": "r²SCAN", "program": "dft", "energy_above_hull_meV_per_atom": 59, "magnetic_order": "none"}, "notes_on_the_results": {"notes": ["The free electrons' plasma energy is 4.31 eV (4.8 across c and 3.1 along c). The plasmon is given for light polarised across c, where the crystal conducts best. That polarisation's ε₁ first rises through zero at 3.09 eV, but with an ε₂ of 7.8 that is too damped to count as a plasmon. The lowest zero that is sharp, or has little loss, is the plasmon at 13.28 eV.", "Up to 8 eV, the mean ε₂ of the transitions between bands has a local peak of 48 at 0.5 eV. For light polarised across c, the ε₂ of the transitions between bands is already over 1 at 0.3 eV, the lowest energy that is looked at, so no onset is given. A clear window, in which it stays under 1 just above the plasmon, is looked for only where the plasmon lies under 5 eV.", "At 633 nm, depending on the polarisation, it reflects 61% across c and 66% along c, a contrast of 5 points.", "Between 0.5 and 5 eV, a small sphere of it in water absorbs with its most prominent peak at 2.62 eV, where its cross-section for each volume is 39 μm² per μm³ and ε is −2.5 + 5.5i. By 5 eV that cross-section has risen further, to 56. The sphere's plasmon needs ε₁ near −3.5 and a small ε₂.", "From 4.96 eV to 6.50 eV, ε₁ is negative for one polarisation and positive for another, and that is the widest of several such stretches. But to count as hyperbolic it has to be larger in size than ε₂ in both, and no such range is 0.05 eV wide. Within that stretch it comes nearest at 5.24 eV, where ε is 1.2 + 6.1i across c and −1.8 + 8.5i along c."]}, "run_times": {"this_property": ["r²SCAN single point with independent-particle optics (10 atoms, 294 k-points, 147-point k-mesh for the optics, 168 bands, k·p interpolation between the k-points): 3.3 min on 4 vCPUs (Intel Xeon)."]}}